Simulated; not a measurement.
{"formula": "Pb3SnTe4", "space_group": "Pm-3m", "property": "vacancy", "of": {"defect": "Sn vacancy", "charge": 0}, "method": {"name": "r²SCAN+rVV10 supercell, relaxed in a fixed cell", "program": "dft", "known_error": "In 25 pure metals the vacancy's energy was 0.3 eV from the measured one on average and up to 1.1 eV off, and five vacancies other than O's in compounds with a gap were 0.2 to 1.1 eV too low; no alloy or metallic compound was checked, and of magnetic compounds only two oxides, whose O vacancies were 0.3 and 0.9 eV too high."}, "notes": ["Only the neutral defect was calculated, though in a crystal with a gap a charged one may cost less.", "The values leave out spin–orbit coupling.", "The remaining notes are on the crystal's structure and ground state.", "Without spin–orbit coupling, the gap in r²SCAN+rVV10 of a compound of Pb, Bi or Po can be far wider than the real one, as it is in PbTe and Bi₂Te₃.", "With spin–orbit coupling a gap in r²SCAN+rVV10 is usually too narrow, so it needn't be nearer the real one than the gap without."], "values": {"formation_energy_with_its_atom_put_in_its_element_eV": null, "element_as": null, "change_of_net_moment_muB": null}, "structure": {"cell": {"a": 6.454}, "sites": [["Pb", "3c", 0, 0.5, 0.5], ["Sn", "1a", 0, 0, 0], ["Te", "1b", 0.5, 0.5, 0.5], ["Te", "3d", 0.5, 0, 0]], "relaxed_in": "r²SCAN+rVV10", "starting_structure": "an ordered model of a disordered alloy, made by putting other elements into a structure from the Materials Project or the Crystallography Open Database and relaxing it with the learned potential PET-OMat"}, "ground_state": {"method": "r²SCAN+rVV10", "program": "dft", "energy_above_hull_meV_per_atom": 5, "magnetic_order": "none"}, "notes_on_the_results": {"notes": ["Its energy isn't settled. The electrons or holes that it frees crowd the bands of so small a supercell, which can make its energy far too high. In a supercell of 64 atoms that repeats every 12.9 Å, the calculation gave 0.10 eV for the vacancy, against grey Sn (space group Fd-3m). That is after 1.38 eV was taken off, by an estimate, for electrons or holes that crowd the bands. A lone vacancy's energy in this crystal may be very different, so nothing here counts as a value. A learned potential (PET-OMat) gave DFT its first guess. A further starting structure for DFT had a new bond between two of the vacancy's anions. That gave no clearly lower form."]}, "run_times": {"this_property": ["The learned potential PET-OMat, relaxations of a supercell with a vacancy (63 atoms, 1 defect position): 39 s on 16 vCPUs (AMD EPYC).", "r²SCAN+rVV10 relaxation in a fixed cell, 3 runs (4 k-points): from 22 s (64 atoms, 3 steps) to 66 s (63 atoms, 8 steps) on 16 vCPUs (AMD EPYC), summing to 1.9 min.", "r²SCAN+rVV10 single point, 5 runs (63 atoms): from 29 s (3×3×3 k-mesh) to 57 s (4 k-points, spin-polarised) on 16 vCPUs (AMD EPYC), summing to 3.5 min.", "r²SCAN+rVV10 single point, 3 runs: from 6 s (8 atoms, 32 k-points) to 42 s (63 atoms, 4 k-points) on 4 vCPUs (AMD EPYC), summing to 60 s.", "Together these used 1.7 vCPU-hours.", "Its runs, timed or not, include those on the perfect crystal, but not any shared ones behind its element's energy."]}}